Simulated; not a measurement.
{"formula": "C8H16Ag2N8Pt", "space_group": "P-1", "property": "relaxed structure and formation energy", "method": {"name": "r²SCAN+rVV10", "program": "dft", "known_error": "On molecular and organic crystals with hydrogen in our tests, none with a Hubbard U, it put 14 formation energies 0.1 eV per atom below their measured enthalpies, and made volumes 5% too small, on average. Its competing phases and elements may have used any of our builds. Put on one zero, their energies agreed within 0.13 meV per atom in nine of ten, but about one magnetic run in fifty ended in another state."}, "notes": ["The values with spin–orbit coupling rest on a further run, with no atom moved. All the others leave it out.", "The hull is built from a list of measured and predicted phases of these elements, in the same method. Most of those were relaxed by a learned potential and then loosely by DFT, which in a few left the potential's cell as it was.", "In our tests the cohesive energies of 22 transition metals missed by 0.4 eV per atom on average, and a compound carries its elements' errors in proportion.", "The formation energy leaves out zero-point energy, which matters with so much hydrogen, and in our tests those of compounds rich in N–H bonds lay 0.06 to 0.19 eV per atom below their measured enthalpies.", "The cohesive energy is relative to free atoms, and not to free molecules.", "An organic compound can lie far above the hull and still keep, since its bonds change only over high barriers.", "The groups are judged by their atoms' distances, and leave out bonds to metals.", "A label such as Ag1 counts that element's sites, in the structure's order.", "Our list of phases has no other structure of this formula, so none was compared.", "In a crystal of molecules, the gap in r²SCAN+rVV10 was typically 35 to 45% narrower than by G₀W₀ in our tests.", "With spin–orbit coupling a gap in r²SCAN+rVV10 is usually too narrow, so it needn't be nearer the real one than the gap without."], "structure": {"cell": {"a": 6.264, "b": 6.914, "c": 8.803, "alpha": 88.63, "beta": 78.92, "gamma": 73.83}, "sites": [["Ag", "1a", 0, 0, 0], ["Ag", "1g", 0, 0.5, 0.5], ["Pt", "1d", 0.5, 0, 0], ["C", "2i", 0.093, 0.7192, 0.0879], ["C", "2i", 0.1599, 0.6632, 0.6053], ["C", "2i", 0.345, 0.9906, 0.3304], ["C", "2i", 0.4549, 0.1937, 0.7051], ["N", "2i", 0.1609, 0.561, 0.1375], ["N", "2i", 0.2503, 0.7506, 0.6709], ["N", "2i", 0.3864, 0.1414, 0.2142], ["N", "2i", 0.4274, 0.2543, 0.8705], ["H", "2i", 0.1883, 0.9564, 0.3203], ["H", "2i", 0.2471, 0.2619, 0.2166], ["H", "2i", 0.2687, 0.3468, 0.9095], ["H", "2i", 0.2996, 0.1583, 0.6924], ["H", "2i", 0.3242, 0.0503, 0.4476], ["H", "2i", 0.4616, 0.6648, 0.1204], ["H", "2i", 0.4775, 0.3169, 0.6301], ["H", "2i", 0.5118, 0.1969, 0.2411]], "relaxed_in": "r²SCAN+rVV10", "before_relaxation": {"source": "a measured one from the Crystallography Open Database", "space_group": "P-1", "cell": {"a": 6.39, "b": 6.979, "c": 8.938, "alpha": 89.03, "beta": 79.63, "gamma": 73.72}, "sites": [["Ag", "1a", 0, 0, 0], ["Ag", "1g", 0, 0.5, 0.5], ["Pt", "1d", 0.5, 0, 0], ["C", "2i", 0.0949, 0.718, 0.0864], ["C", "2i", 0.1621, 0.6635, 0.6035], ["C", "2i", 0.3505, 0.9966, 0.3245], ["C", "2i", 0.4548, 0.1887, 0.7083], ["N", "2i", 0.1621, 0.5638, 0.1337], ["N", "2i", 0.2524, 0.7493, 0.6655], ["N", "2i", 0.3919, 0.1443, 0.2093], ["N", "2i", 0.4289, 0.25, 0.8717], ["H", "2i", 0.2112, 0.9645, 0.3174], ["H", "2i", 0.2635, 0.2452, 0.2087], ["H", "2i", 0.286, 0.3267, 0.9064], ["H", "2i", 0.3184, 0.1601, 0.6895], ["H", "2i", 0.3372, 0.0515, 0.4283], ["H", "2i", 0.4767, 0.6744, 0.119], ["H", "2i", 0.4824, 0.297, 0.6415], ["H", "2i", 0.4974, 0.1997, 0.2325]]}}, "values": {"formation_energy_eV_per_atom": -0.033, "energy_above_hull_meV_per_atom": 204, "cohesive_energy_eV_per_atom": 4.32, "band_gap_eV": 2.62, "gap_is_direct": false, "least_direct_gap_eV": 2.66, "density_g_per_cm3": 2.94, "volume_Å3_per_atom": 10.26, "magnetic_order": "none", "formation_energy_with_spin_orbit_eV_per_atom": -0.031, "band_gap_with_spin_orbit_eV": 2.52, "least_direct_gap_with_spin_orbit_eV": 2.55, "covalent_groups_of_non_metals_per_formula_unit": {"CN": 4, "C2H8N2": 2}, "dimensions_of_bonding": 0, "is_polar": false, "nearest_neighbours_Å": {"N–H": 1.02, "C–H": 1.09, "C–N": 1.16, "Ag–C": 2.04, "Pt–N": 2.05}, "neighbours": {"Ag1 and Ag2": "2 C at 2.04 Å (180° apart)", "Pt": "4 N (2 at 2.05 and 2 at 2.06 Å) [PtN₄ square, angles 83 to 97°]", "C1 and C2": "1 N at 1.16 Å and 1 Ag at 2.04 Å (N–C–Ag 175 to 177°)", "C3 and C4": "2 H at 1.09 Å (108 to 109° apart), 1 N at 1.48 to 1.49 Å and 1 C at 1.51 Å (N–C–C 107 to 108°)", "N1 and N2": "1 C at 1.16 Å", "N3 and N4": "2 H at 1.02 to 1.03 Å (107° apart), 1 C at 1.48 to 1.49 Å and 1 Pt at 2.05 to 2.06 Å (C–N–Pt 109°)", "H1, H4, H5 and H7": "1 C at 1.09 Å", "H2 and H6": "1 N at 1.02 Å, facing 1 N at 2.12 to 2.17 Å (N–H···N 140 to 165°)", "H3": "1 N at 1.02 Å, facing 1 N at 2.40 Å (N–H···N 125°)", "H8": "1 N at 1.03 Å, facing 1 N at 1.93 Å (N–H···N 166°)"}, "shortest_distances_of_other_pairs_Å": {"Ag–Pt": 3.13}, "lowest_mixture_of_other_formulas": [{"formula": "NH3", "space_group": "P2_13", "share_of_atoms": 0.457, "formation_energy_eV_per_atom": -0.365, "structure_is_from": "the Materials Project"}, {"formula": "C3H6N6", "space_group": "P2_1/c", "share_of_atoms": 0.286, "formation_energy_eV_per_atom": -0.23}, {"formula": "C", "share_of_atoms": 0.171}, {"formula": "PtAg2", "space_group": "P-3m1", "share_of_atoms": 0.086, "formation_energy_eV_per_atom": -0.057, "structure_is_from": "Alexandria"}], "energy_above_that_mixture_meV_per_atom": 204}, "measured": ["Measured at 90 K: a = 6.390 Å, b = 6.979 Å, c = 8.938 Å, α = 89.03°, β = 79.63° and γ = 73.72° (Inorganic Chemistry, 2005; COD 1100711). The relaxed volume is 4.5% smaller. In the measured cell, the relaxed fractional coordinates put every atom but H within 0.08 Å of its measured place, and every H within 0.18 Å. A measured place of H is often rough, above all where it was found with X-rays, which hardly see H and put it too near the atom that it is bonded to.", "Measured: volume 10.75 Å³/atom (90 K, diffraction)."], "notes_on_the_results": {"notes": ["DFT reaches this structure both by itself and after a learned potential has taken the relaxation's first steps. No distortion of lower symmetry was looked for, except any that an order of spins or orbitals brings, so the crystal may be unstable against one.", "The strongest bonds, judged by their lengths, form separate PtC₄N₄H₁₆ and AgC₂N₂ groups, and the shortest contact between those is N–H at 1.93 Å. Between atoms other than H it is N–N at 2.94 Å.", "The formation energy is relative to fcc Ag, fcc Pt, graphite, N₂ molecules and H₂ molecules.", "No moments survive from a start with parallel spins.", "The band gap is indirect, from the zone-boundary point k = (0, 0.5, 0) to the zone-boundary point k = (0, 0, 0.5). The least direct gap lies at Γ. Here k is in the reciprocal axes of the conventional cell."]}, "run_times": {"relaxation_and_ground_state": ["The learned potential PET-MAD, first guess at the structure, which DFT may not use (35 atoms): 21 s on 4 vCPUs (AMD EPYC).", "r²SCAN+rVV10 single point, 3 runs (35 atoms): from 6 s (18 k-points) to 12 s (24 k-points, spin-polarised) on 16 vCPUs (AMD EPYC), summing to 28 s.", "r²SCAN+rVV10 relaxation, 4 runs (35 atoms): from 10 s (18 k-points, 5 steps) to 25 s (120 k-points, 2 steps) on 16 vCPUs (AMD EPYC), summing to 71 s.", "r²SCAN+rVV10 single point with band energies, 2 runs (35 atoms, 32 k-points): 9 s (bands at 36 k-points) and 18 s (bands at 131 k-points) on 16 vCPUs (AMD EPYC).", "r²SCAN+rVV10+SOC single point with band energies, 2 runs (35 atoms, 18 k-points): 16 s (bands at 14 k-points) and 19 s (with a search for the band edges over many further k-points) on 16 vCPUs (AMD EPYC).", "Together these used 44 vCPU-minutes."]}}